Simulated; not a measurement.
{"formula": "Co6Zn5Ge", "space_group": "P2/m", "property": "magnetic ground state among collinear orders", "method": {"name": "r²SCAN", "program": "dft", "known_error": "On metals of V to Ni other than oxides and halides in our tests, it told rightly whether a magnet has a net moment or is an antiferromagnet in 82 of 96, made strong magnets' net moments 14% too large on average, and gave moments to 13 of 22 that have no magnetic order. Its competing phases and elements may have used any of our builds. Put on one zero, their energies agreed within 0.13 meV per atom in nine of ten, but about one magnetic run in fifty ended in another state."}, "notes": ["The moments are spins alone, and a site's is that within a sphere whose radius is about 0.4 of its atom's shortest bond.", "A label such as Co1 counts that element's sites, in the structure's order.", "The polarisation is averaged over about 0.1 eV.", "Moments that are too large can reverse the polarisation's sign, as they do in iron.", "r²SCAN puts the magnetic metals Cr, Fe and Co too low in energy beside many of their compounds, so one that has been made can seem unstable, most of all where that element is among its competing phases.", "In our tests r²SCAN made most magnetic metals' net moments too large, a few by over half. A weak moment can be several times too large, and even a large one may not be real."], "caution": "Some of these results are doubtful; see the notes after them.", "structure": {"cell": {"a": 4.343, "b": 5.348, "c": 6.357, "beta": 95.45}, "sites": [["Co", "2i", 0, 0.2542, 0], ["Co", "4o", 0.3377, 0.2507, 0.6714], ["Zn", "1d", 0.5, 0, 0], ["Zn", "2m", 0.1635, 0, 0.3361], ["Zn", "2n", 0.1666, 0.5, 0.3429], ["Ge", "1e", 0.5, 0.5, 0]], "relaxed_in": "r²SCAN", "starting_structure": "a calculated one from the Alexandria database"}, "values": {"magnetic_order": "ferromagnetic", "kind_of_order_is_decided_in_this_method": false, "net_moment_μB_per_formula_unit": 9.1, "magnetisation_T": 0.72, "site_moments_μB": {"Co1": 1.58, "Co2": 1.59, "Zn1": -0.03, "Zn2": -0.03}, "spin_polarisation_at_fermi_level_percent": 8, "list_of_orders_from_another_structure_or_filling": [{"order": "spins opposed in none of the Co1–Co1 pairs at 2.60 Å, half of the Co2–Co2 pairs at 2.74 Å and all of the Co1–Co2 pairs at 4.23 Å (1.2 μB on Co)", "energy_meV_per_magnetic_atom": -38}, {"order": "spins opposed in all of the Co1–Co1 pairs at 2.60 Å, all of the Co2–Co2 pairs at 2.74 Å and all of the Co1–Co2 pairs at 4.23 Å", "energy_meV_per_magnetic_atom": -36}, {"order": "spins opposed in none of the Co1–Co1 pairs at 2.60 Å, half of the Co2–Co2 pairs at 2.74 Å and none of the Co1–Co2 pairs at 4.23 Å (1.2 μB on Co)", "energy_meV_per_magnetic_atom": -32}, {"order": "parallel spins", "energy_meV_per_magnetic_atom": 0}]}, "ground_state": {"method": "r²SCAN", "program": "dft", "energy_above_hull_meV_per_atom": 85}, "notes_on_the_results": {"notes": ["By their coarse meshes of k-points, the list's energies can be several meV off.", "The crystal's relaxation began in space group Cmmm with 12 atoms in the primitive cell, and didn't keep that symmetry.", "The magnetic order is undecided, since an order that lay near or below parallel spins in rougher runs has no final run on this structure. The values are for the lowest that has one.", "This is the lowest state found from 40 collinear starts. The list's distances and energies, per Co, are from rougher runs with fewer k-points, on the structure to which parallel spins first relaxed. With the two compared states relaxed and with the full k-points, the best other state lies 26 meV per Co higher. The list leaves out further states, from −30 up.", "Parallel spins gain 113 meV per Co by a distortion that changes the crystal's symmetry, to which an opposed order led.", "Another order, which lay 32 meV per Co below parallel spins in the rougher runs, has no final run on this state's structure. So their lead may be smaller.", "The list is from before parallel spins gained 113 meV per Co, so its differences hold much of that gain, and aren't couplings of the spins."]}}